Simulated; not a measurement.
{"formula": "Ti3O5", "space_group": "C2/c", "property": "band gap", "method": {"name": "HSE06, without phonons or spin–orbit coupling", "program": "dft", "known_error": "In our tests on seven magnetic oxides of Ti or V, HSE06's gap was 0.9 to 2.2 eV wider than the measured one."}, "notes": ["HSE06 can hold up moments and open a false gap in a compound that is really a metal, as many with one d electron or a mixed valence are.", "Coordinates of k are in the reciprocal axes of the conventional cell.", "The remaining notes are on the crystal's structure and ground state.", "r²SCAN+U can choose the wrong magnetic order, or give one to a crystal that really has none.", "A U can give moments to a compound with one d electron that really has none, as it does the metal SrVO₃, and VO₂, whose ions really pair."], "caution": "The crystal's structure or ground state is in some doubt; see the notes after the results.", "values": {"band_gap_eV": 0.79, "gap_type": "direct", "valence_top_at": "zone-boundary point k = (1, 0, 0)", "conduction_bottom_at": "zone-boundary point k = (1, 0, 0)", "least_direct_gap_eV": 0.79, "sizes_of_the_largest_moments_within_atomic_spheres_μB": {"Ti": 0.62}}, "measured": ["Measured on Ti3O5 (C2/m): band gap 0.3 eV (single crystal, 295 K, onset of optical conductivity from polarized reflectivity).", "Measured on Ti3O5 (C2/m): band gap 0.14 eV."], "structure": {"cell": {"a": 10.406, "b": 5.056, "c": 7.191, "beta": 112.79}, "sites": [["Ti", "4a", 0, 0, 0], ["Ti", "8f", 0.1324, 0.4899, 0.227], ["O", "4e", 0, 0.1877, 0.25], ["O", "8f", 0.0744, 0.3348, 0.942], ["O", "8f", 0.1849, 0.147, 0.6538]], "relaxed_in": "r²SCAN+U (U = 1.4 eV on Ti)", "starting_structure": "a measured one from the Crystallography Open Database"}, "ground_state": {"method": "r²SCAN+U", "program": "dft", "energy_above_hull_meV_per_atom": 5, "band_gap_eV": 0.1, "magnetic_order": "ferromagnetic", "kind_of_order_is_decided_in_this_method": false}, "notes_on_the_results": {"notes": ["Both edges belong to the majority spin.", "The remaining notes are on the crystal's structure and ground state.", "The crystal lies 5 meV per atom above another structure of this formula, one from the Materials Project in space group C2/m.", "The magnetic order is undecided, since the lowest states are too close to rank with confidence."]}, "run_times": {"this_property": ["HSE06 single point with band energies, 3 runs (16 atoms, 45 k-points, spin-polarised): from 2.7 min (bands at 5 k-points) to 5.4 min (bands at 4 k-points) on 16 vCPUs, summing to 11 min.", "PBEsol+U single point, 2 runs (16 atoms, 15 k-points, spin-polarised): 7 to 8 s each on 4 vCPUs (AMD EPYC).", "PBEsol+U search for the lowest filling of the orbitals (16 atoms, 15 k-points, spin-polarised, light settings): 68 s on 4 vCPUs (Intel Xeon).", "Together these used 3.1 vCPU-hours."]}}